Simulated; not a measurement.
{"formula": "AcAgPb", "space_group": "P6_3mc", "property": "relaxed structure and formation energy", "method": {"name": "r²SCAN", "program": "our DFT code", "known_error": "On alloys and other crystals with few anions or none in our tests, it missed measured formation enthalpies by 0.05 eV per atom and volumes by 1.5% on average."}, "notes": ["The values with spin–orbit coupling rest on a further run, with no atom moved. All the others leave it out. In our tests on six compounds, our DFT code and VASP differed by 0.01 eV per atom on average in the coupling's effect on the formation energy.", "The hull is built from a list of measured and predicted phases of these elements, in the same method. Most of those were relaxed by a learned potential and then loosely by DFT, which in a few left the potential's cell as it was.", "In our tests the cohesive energies of 22 transition metals missed by 0.4 eV per atom on average, and a compound carries its elements' errors in proportion.", "Without spin–orbit coupling, which lowers free atoms of Tl, Pb, Bi and Po, the cohesive energy is too high.", "The states at the Fermi level are averaged over about 0.1 eV.", "The formation energy is relative to fcc Ac, fcc Ag and fcc Pb.", "Actinium has no stable isotope, so this crystal is radioactive."], "caution": "Some of these results are doubtful; see the notes after them.", "structure": {"cell": {"a": 4.958, "c": 8.48}, "sites": [["Ac", "2a", 0, 0, 0], ["Ag", "2b", "1/3", "2/3", 0.2167], ["Pb", "2b", "1/3", "2/3", 0.7767]], "relaxed_in": "r²SCAN", "before_relaxation": {"source": "a calculated one, made by putting other elements into a structure from the Materials Project or the Crystallography Open Database and relaxing it with the learned potential PET-OMat", "space_group": "P6_3mc", "cell": {"a": 5.017, "c": 8.384}, "sites": [["Ac", "2a", 0, 0, 0], ["Ag", "2b", "1/3", "2/3", 0.2079], ["Pb", "2b", "1/3", "2/3", 0.7807]]}}, "values": {"formation_energy_eV_per_atom": -0.591, "energy_above_hull_meV_per_atom": 0, "cohesive_energy_eV_per_atom": 3.66, "band_gap_eV": 0.0, "states_at_fermi_level_per_eV_per_atom": 0.1, "unenhanced_sommerfeld_coefficient_mJ_per_K2_per_mol_of_atoms": 0.23, "density_g_per_cm3": 9.97, "volume_Å3_per_atom": 30.09, "magnetic_order": "none", "formation_energy_with_spin_orbit_eV_per_atom": -0.606, "band_gap_with_spin_orbit_eV": 0.0, "states_at_fermi_level_with_spin_orbit_per_eV_per_atom": 0.12, "dimensions_of_bonding": 3, "is_polar": true, "nearest_neighbours_Å": {"Ag–Pb": 2.91, "Ac–Ag": 3.4}, "neighbours": {"Ac": "6 Ag (3 at 3.40 and 3 at 3.74 Å) and 6 Pb (3 at 3.43 and 3 at 3.70 Å)", "Ag": "4 Pb (3 at 2.91 and 1 at 3.73 Å) and 6 Ac (3 at 3.40 and 3 at 3.74 Å)", "Pb": "4 Ag (3 at 2.91 and 1 at 3.73 Å) and 6 Ac (3 at 3.43 and 3 at 3.70 Å)"}, "lowest_mixture_of_other_formulas": [{"formula": "Ac3Pb4", "space_group": "Cmcm", "share_of_atoms": 0.5, "formation_energy_eV_per_atom": -0.723, "structure_is_from": "Alexandria"}, {"formula": "AcAg6", "space_group": "Pnma", "share_of_atoms": 0.389, "formation_energy_eV_per_atom": -0.173, "structure_is_from": "Alexandria"}, {"formula": "Ac4Pb3", "space_group": "I-43d", "share_of_atoms": 0.111, "formation_energy_eV_per_atom": -0.794, "structure_is_by_analogy": true}], "energy_above_that_mixture_meV_per_atom": -74}, "notes_on_the_results": {"notes": ["DFT reaches this structure both by itself and after a learned potential has taken the relaxation's first steps. No distortion of lower symmetry was looked for, except any that an order of spins or orbitals brings, so the crystal may be unstable against one.", "Learned potentials relaxed some other structures of this formula and put them higher, and DFT didn't calculate them, so one may still be lower.", "No lower state came from starting with parallel spins.", "It has no gap, as the valence and conduction bands overlap, by at least 0.50 eV.", "With spin–orbit coupling it has no gap, as the valence and conduction bands overlap by at least 0.49 eV. Without it there is none, as they overlap by at least 0.50 eV. The two overlaps come from different k-points, so a change in them needn't all be the coupling's."]}, "run_times": {"relaxation_and_ground_state": ["The learned potential PET-MAD, first guess at the structure, which DFT may not use (6 atoms): 5 s on 4 vCPUs (AMD EPYC).", "Our DFT code, r²SCAN single point, 6 runs (6 atoms): from 21 s (245 k-points, light settings) to 62 s (600 k-points) on 4 vCPUs (Intel Xeon), summing to 4.4 min.", "Our DFT code, r²SCAN relaxation, 2 runs (6 atoms): 89 s (108 k-points, 5 steps) and 3.1 min (320 k-points, 7 steps) on 4 vCPUs (Intel Xeon).", "Our DFT code, r²SCAN single point with band energies, 2 runs (6 atoms, 320 k-points): 30 s (bands at 13 k-points) and 64 s (bands at 125 k-points) on 4 vCPUs (Intel Xeon).", "Our DFT code, r²SCAN single point with band energies (6 atoms, 320 k-points, bands at 349 k-points): 45 s on 16 vCPUs (Intel Xeon).", "Our DFT code, r²SCAN single point with density of states (6 atoms, 144 k-points, 1,152-point k-mesh for the density of states): 36 s on 4 vCPUs (Intel Xeon).", "Our DFT code, r²SCAN+SOC single point with density of states (6 atoms, 144 k-points, 1,152-point k-mesh for the density of states): 79 s on 16 vCPUs (Intel Xeon).", "Our DFT code, r²SCAN+SOC single point with band energies (6 atoms, 144 k-points, bands at 10 k-points): 2.6 min on 4 vCPUs (Intel Xeon).", "Together these used 88 vCPU-minutes."]}}